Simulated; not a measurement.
{"formula": "ScAlO3", "space_group": "Pnma", "property": "the elastic constants, and the bulk, shear and Young's moduli, in a hybrid", "method": {"name": "small strains in a hybrid, starting from the crystal as relaxed in B3LYP", "program": "dft", "run_in": "B3LYP", "as_run": ["The DFT code strained the relaxed crystal in B3LYP. Its stresses are corrected for a coarse k-mesh by runs of r²SCAN."], "in_general": "The crystal is strained slightly along each independent direction, in the hybrid that relaxed it and its own magnetic order. Each cell's atoms are relaxed on a coarse k-mesh, and r²SCAN's change of stress on a fine one corrects for that, except in a magnetic or correlated insulator, or where a strain nearly closes r²SCAN's gap. The moduli are Hill's means at 0 K. The DFT code relaxes the crystal and each strained cell's atoms, and gives the stresses. Our own scripts combine them and fit the constants."}, "notes": ["The DFT code strained the relaxed crystal in B3LYP. Its stresses are corrected for a coarse k-mesh by runs of r²SCAN."], "values": {"bulk_modulus_in_GPa": 217, "shear_modulus_in_GPa": 123, "Young's_modulus_in_GPa": 311}, "structure": {"cell": {"a": 5.238, "b": 7.283, "c": 4.957}, "sites": [["Sc", "4c", 0.0676, 0.25, 0.4779], ["Al", "4a", 0, 0, 0], ["O", "4c", 0.4537, 0.25, 0.6228], ["O", "8d", 0.1959, 0.5629, 0.6935]], "relaxed_in": "B3LYP", "starting_structure": "a measured one from the Crystallography Open Database"}, "notes_on_the_results": {"notes": ["Elastic constants in GPa (atoms relaxed under strains of about 1%, x along a and y in the plane of a and b): C₁₁ = 449, C₁₂ = 154, C₁₃ = 128, C₂₂ = 288, C₂₃ = 138, C₃₃ = 411, C₄₄ = 118, C₅₅ = 111, C₆₆ = 158.", "A polycrystal, by Hill's mean: bulk modulus 217 GPa, shear modulus 123 GPa, Young's modulus 311 GPa, Poisson's ratio 0.26.", "Held at the hybrid's lattice and not its own, and with its atoms relaxed, r²SCAN gives a bulk modulus of 211 GPa and a shear modulus of 124 GPa."]}, "run_times": {"this_calculation": ["r²SCAN relaxation in a fixed cell for the elastic constants, 7 runs (20 atoms, 96 k-points): from 11 s (4 steps) to 29 s (5 steps) on 16 vCPUs (AMD EPYC), summing to 1.9 min.", "B3LYP relaxation in a fixed cell for the elastic constants, 6 runs (20 atoms, 24 k-points): from 56 s to 92 s (both of those: 4 steps) on 16 vCPUs, summing to 7.8 min.", "r²SCAN single point for the elastic constants, 12 runs (20 atoms): from 4 s (24 k-points) to 15 s (96 k-points) on 4 vCPUs, summing to 1.8 min.", "Together these used 2.7 vCPU-hours."]}}